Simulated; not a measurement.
{"formula": "Ti2FePtSb2", "space_group": "I-42d", "property": "band gap", "method": {"name": "HSE06, without phonons or spin–orbit coupling, but for the values that name the coupling", "program": "dft", "known_error": "In our tests on eight compounds of Cr, Fe, Co or Ni without moments, HSE06's gap was always wider than the measured one, by 0.5 to 2.3 eV, about as much as it lay above plain r²SCAN's."}, "notes": ["The change that spin–orbit coupling makes to the gap is from HSE06 made self-consistent with it.", "Coordinates of k are in the reciprocal axes of the conventional cell."], "values": {"band_gap_eV": 1.6, "gap_type": "indirect, but nearly direct", "valence_top_at": "Γ", "conduction_bottom_at": "zone-boundary point k = (0, 0, 1)", "least_direct_gap_eV": 1.62, "least_direct_gap_at": "Γ", "band_gap_with_spin_orbit_eV": 1.55, "least_direct_gap_with_spin_orbit_eV": 1.57}, "structure": {"cell": {"a": 6.056, "c": 11.966}, "sites": [["Ti", "8d", 0.2374, 0.25, 0.125], ["Fe", "4a", 0, 0, 0], ["Pt", "4b", 0, 0, 0.5], ["Sb", "8d", 0.769, 0.25, 0.125]], "relaxed_in": "r²SCAN", "starting_structure": "a calculated one from the Open Quantum Materials Database"}, "ground_state": {"method": "r²SCAN", "program": "dft", "energy_above_hull_meV_per_atom": 0, "band_gap_eV": 1.05, "band_gap_with_spin_orbit_eV": 1.0, "magnetic_order": "none"}, "run_times": {"this_property": ["HSE06 single point with band energies (12 atoms, 75 k-points, bands at 6 k-points): 73 s on 16 vCPUs (AMD EPYC).", "HSE06 single point (12 atoms, 16 k-points): 16 s on 16 vCPUs (AMD EPYC).", "HSE06+SOC single point (12 atoms, 16 k-points): 2.0 min on 16 vCPUs (AMD EPYC).", "Together these used 56 vCPU-minutes."]}}